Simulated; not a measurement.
{"step": "Ir(acac)(CO)2* + O* → Ir(CO)2* + CH3C(O)2CHC(CH3)O*", "abbreviations": {"acac": "acetylacetonate, C5H7O2"}, "face": "Ir(111)", "about": "Part of a network of reactions for the thermal atomic layer deposition of Ir on itself. The slab was cut from the crystal at rev-vdW-DF2's lattice (a = 3.859 Å), and is 11.1 Å thick, with its lowest 67% of atoms held. In rev-vdW-DF2's tests of this slab with Cl, CO and an adatom, a finer k-mesh than the energies' moved an energy of adsorption by up to 0.02 eV (1.0%), a wider cell (where the site was the same) by 0.05 eV (2.3%), and more held layers by 0.06 eV (2.9%), where the percentages are of those energies' mean size.", "method": "Plane-wave PAW DFT in our DFT code. rev-vdW-DF2 made the structures and vibrations, from starts that learned potentials proposed, and r²SCAN+rVV10, optB88-vdW and RPBE are single points on those structures. optB88-vdW is close kin to rev-vdW-DF2, so their agreement shows little, and RPBE has no dispersion, so it binds large fragments too weakly. A star marks what is adsorbed. Each fragment is alone in its cell on a clean face, where a film that grows is crowded and rough. Energies are electronic, with no zero-point energy unless they say so. The slab is Ir150, with its lowest 100 atoms held, in a cell of 1.61 nm² by 30 Å, with a dipole correction. Its k-mesh is 2×2 shifted for structures and 3×3 shifted for energies, which are extrapolated from a Gaussian smearing of 0.2 eV. Each energy had a search for lower electronic states. rev-vdW-DF2's also tested for a magnet, and the other methods have spin only where it found one. Wavenumbers are with the slab held still, so by the reduced mass the stretch of a bond to one of its atoms is too low, by up to about half where that atom is much the lighter. Reactants and products are each at their lowest found, and apart, from runs that aren't among those timed here. For a metal complex that any cycle doses, a whole silane, H2, O2, O3 and N2O, that is only among the forms in which it lands from the gas. Atoms count as bonded within 1.22 times the sum of their covalent radii plus 0.1 Å, and hollows of different stacking aren't told apart.", "search": "The learned potential PET-MAD began 64 scans, and refined the lowest. Another learned potential climbed from 32 copies of the lowest tops. DFT tried 2 of the lowest paths, and a lower one may exist. Moves between sites and conformers are taken to be faster than the step. One calculator jumped between all these structures, which is the likely cause of any warning on its trajectory's energy.", "known_errors": ["Against 15 barriers of small molecules on Ru, Rh, Ir and NiAl, derived from measurements (three are those of functionals that match molecular beams, one of them RPBE), the mean absolute error was 0.41 eV (46% of the mean size) in rev-vdW-DF2, 0.50 (55%) in r²SCAN+rVV10, 0.35 (39%) in optB88-vdW and 0.16 (18%) in RPBE. On average rev-vdW-DF2 put the 7 from the gas 0.56 eV (77%) too low, the 5 splittings on the surface 0.29 eV (31%) too low and the 3 recombinations 0.28 eV (22%) too high. In rev-vdW-DF2, 29 differences between them of over 0.2 eV (0.87 on average) were 58% off, and 86% had the right sign. So rev-vdW-DF2 missed our pass mark (0.2 eV and 25%, with differences under 50% off and 85% right in sign). RPBE met it. Trends between faces are barely tested. No measured case had a halogen, a precursor or a large ligand, or was on Mo or a silicide.", "In all 26 whole reactions that were checked against tabulated enthalpies (of metal halides, carbonyls and RuO₄), all four methods put the way from the gaseous precursor to the film too far uphill, by a mean 1.6 to 1.9 eV a molecule (47% to 57% of the mean size). Their spread doesn't show this error, and how it's shared among the steps is unknown.", "A random 162 steps were searched again on PET-MAD alone, about three times as hard and from another seed. In rev-vdW-DF2 its top was over 0.1 eV lower (about 14% of a typical barrier) in 24, and that much higher in 11. Only 10 of the lower ones were converged saddles that lead to the products, and those were at most 0.5 eV lower.", "As a test of the program alone, VASP made r²SCAN+rVV10 single points on the same structures for 1099 steps of smaller fragments without spin. Its barriers differed from our DFT code's by a mean 0.004 eV (0.6% of their mean size), and by at most 0.03."], "outcome": "On the lowest proposed path DFT couldn't converge this step's saddle, so the barrier is only an estimate, which may be too high or too low. The top is no stationary point: DFT relaxed it with its reacting coordinates held where PET-MAD's path was highest, and with springs on any other bond within the adsorbate that was about to part. Its distances from the slab were held too, as a first relaxation slid away from that point or was otherwise unsound. ", "reaction_energy_eV": {"rev-vdW-DF2": 0.51, "r²SCAN+rVV10": 0.5, "optB88-vdW": 0.56, "RPBE": 0.54, "range": "0.06 eV, 11% of their mean size (0.06 eV without RPBE)", "signs": "agree"}, "in_rev-vdW-DF2": {"apart": {"Ir(acac)(CO)2*": "Ir to 3 Ir; C to 1 Ir (×2)", "O*": "O to 3 Ir", "Ir(CO)2*": "Ir to 3 Ir", "CH3C(O)2CHC(CH3)O*": "O to 1 Ir (×3); C to 1 Ir"}, "at_the_top": {"bonds_to_the_slab_Å": {"Ir1–Ir(s)": [2.66, 2.68], "O7–Ir(s)": [2.16], "C8–Ir(s)": [2.16], "O20–Ir(s)": [1.82]}, "own_bonds_Å": {"C2–C6": 1.49, "Ir1–O7": 2.32, "C6–O7": 1.29, "C6–C8": 1.49, "C8–C10": 1.48, "C10–C11": 1.5, "Ir1–O15": 2.21, "C10–O15": 1.26, "Ir1–C16": 1.84, "C16–O17": 1.16, "Ir1–C18": 1.89, "C18–O19": 1.15}, "bader_charge_e": -0.54, "bader_charges_e": {"Ir1": 0.7, "C2": 0.03, "C6": 0.78, "O7": -1.09, "C8": -0.1, "C10": 0.83, "C11": 0.0, "O15": -1.09, "C16": 0.96, "O17": -1.08, "C18": 0.98, "O19": -1.09, "O20": -0.69}, "work_function_eV": {"clean": 5.75, "with_it": 4.96}, "d_band_centre_of_the_bonded_atoms_when_clean_eV": -2.13, "largest_move_of_a_slab_atom_Å": 0.15, "wavenumbers_cm-1": "162i 21i 44 47 63 81 85 93 120 124 129 144 155 161 174 184 212 235 274 279 285 371 423 448 458 465 494 506 538 555 602 644 676 826 869 948 964 976 996 1016 1134 1196 1272 1331 1335 1341 1389 1410 1412 1421 1489 1956 2018 2916 2923 2982 2990 3012 3036 3061"}}, "notes": ["Whatever has over nine atoms other than H is in a wider cell than the rest. Each energy is taken against its own cell's clean slab."], "run_times": ["a search for a fragment's poses with the learned potential PET-MAD (169 atoms): 3,458 s on 16 vCPUs (AMD EPYC).", "a search for a step's saddles with the learned potential PET-MAD (170 atoms): 10,090 s on 16 vCPUs (AMD EPYC).", "rev-vdW-DF2 search for a saddle and its ends in our DFT code, with the learned potential PET-MAD choosing the steps (170 atoms): 18,465 s on 16 vCPUs (AMD EPYC).", "rev-vdW-DF2 relaxation of a slab in our DFT code (150 atoms): 177 s on 16 vCPUs (AMD EPYC).", "a run of our DFT code that needed more memory, 2 runs (150 to 170 atoms): 260 to 408 s each on 16 vCPUs (AMD EPYC).", "rev-vdW-DF2 single point on a slab in our DFT code, with a search for lower electronic states, 2 runs (150 to 170 atoms): 962 to 1,018 s each on 32 vCPUs (AMD EPYC, Intel Xeon).", "r²SCAN+rVV10 single point on a slab in our DFT code, with a search for lower electronic states, 2 runs (150 to 170 atoms): 475 to 1,044 s each on 16 vCPUs (AMD EPYC).", "optB88-vdW single point on a slab in our DFT code, with a search for lower electronic states, 2 runs (150 to 170 atoms): 189 to 326 s each on 16 vCPUs (AMD EPYC).", "RPBE single point on a slab in our DFT code, with a search for lower electronic states, 2 runs (150 to 170 atoms): 123 to 288 s each on 16 vCPUs (AMD EPYC).", "rev-vdW-DF2 single point on a slab in our DFT code, with a search for lower electronic states (150 atoms): 111 s on 16 vCPUs (AMD EPYC).", "searches for saddles and their ends with a learned potential, and not DFT (170 atoms): 27 s on one shared H100.", "rev-vdW-DF2 relaxation of a held top in our DFT code, with the learned potential PET-MAD choosing the steps (170 atoms): 354 s on 16 vCPUs (AMD EPYC).", "rev-vdW-DF2 force constants of an adsorbate by finite differences in our DFT code, 4 runs (170 atoms): 2,351 to 2,632 s each on 16 vCPUs (AMD EPYC)."]}